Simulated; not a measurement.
{"formula": "Lu2WO6", "space_group": "P2_12_12_1", "property": "point defect", "of": {"defect": "W on Lu's site", "site": ["Lu", "4a", 0.0147, 0.1038, 0.4674]}, "method": {"name": "r²SCAN supercell at one k-point, searched from several starting structures in PBEsol, relaxed in VASP, given its energies by single points in our DFT code, corrected for its size, and set against HSE06's band edges", "program": "VASP 6.6.1 for the supercells' structures, with our DFT code for their energies, our DFT code for the band edges and the permittivity, and pydefect 0.10.1 for the correction", "known_error": "This sort of defect wasn't checked systematically, but donors' levels deeper than 0.1 eV were 0.4 eV from measured ones on average, and anion vacancies' 0.6 eV; formation energies were 0.5 eV off for Schottky and Frenkel pairs, nearly all in halides, and a like calculation of neutral oxygen vacancies was 0.8 eV off. All those tests but the oxygen vacancies' had VASP's energies for the supercells, and not our DFT code's. The cells weren't relaxed again in our DFT code, which would usually change the energies only slightly. A capture's relaxation and emission peak are more sensitive to that."}, "notes": ["The remaining notes are on the crystal's structure and ground state.", "In a wide-gap oxide of Ti, V, Nb, Ta, Mo or W, the gap in r²SCAN is typically 0 to 15% below the measured edge of absorption, by our tests.", "With spin–orbit coupling a gap in r²SCAN is usually too narrow, so it needn't be nearer the real one than the gap without."], "caution": "Some of these results are doubtful; see the notes after them.", "structure": {"cell": {"a": 5.135, "b": 8.94, "c": 9.753}, "sites": [["Lu", "4a", 0.0147, 0.1038, 0.4674], ["Lu", "4a", 0.04, 0.2194, 0.8736], ["W", "4a", 0.0376, 0.4948, 0.3448], ["O", "4a", 0.09, 0.8421, 0.032], ["O", "4a", 0.1778, 0.6381, 0.8182], ["O", "4a", 0.1776, 0.9543, 0.302], ["O", "4a", 0.1975, 0.6412, 0.2345], ["O", "4a", 0.2345, 0.1155, 0.0699], ["O", "4a", 0.2468, 0.5896, 0.4955]], "relaxed_in": "r²SCAN", "starting_structure": "a calculated one from the Alexandria database"}, "values": {"host_band_gap_eV": 4.97, "stable_charges": [3, 2, 1, 0, -2, -3], "further_charges_may_be_stable": true, "transition_levels": [{"charges": "+3/+2", "above_valence_band_eV": 3.36, "below_conduction_band_eV": 1.6}, {"charges": "+2/+1", "above_valence_band_eV": 3.67, "below_conduction_band_eV": 1.29}, {"charges": "+1/0", "above_valence_band_eV": 3.91, "below_conduction_band_eV": 1.06}, {"charges": "0/-2", "above_valence_band_eV": 4.28, "below_conduction_band_eV": 0.68}, {"charges": "-2/-3", "above_valence_band_eV": 4.52, "below_conduction_band_eV": 0.44}], "formation_energy_with_fermi_level_at_valence_band_top_eV": {"+3": -8.86, "+2": -5.49, "+1": -1.82, "0": 2.09, "-1": 6.43, "-2": 10.65, "-3": 15.18}, "formation_energy_with_fermi_level_in_mid_gap_eV": -1.41, "growth_for_these_energies": {"favours_the_defect": "most", "chemical_potentials_from_elements_at_0_K_eV": {"W": 0.0, "Lu": -5.2}, "in_equilibrium_with": ["solid WO₂ from the Materials Project"]}, "opposite_growth": {"chemical_potentials_from_elements_at_0_K_eV": {"W": -6.52, "Lu": -8.1}, "in_equilibrium_with": ["O₂ gas at 1000 K and 1 bar", "solid Lu₆WO₁₂ from the Materials Project"], "adds_to_formation_energy_eV": 3.62}, "unpaired_electrons": {"+3": 0, "+2": 1, "+1": null, "0": 1, "-2": 1, "-3": 0}, "capture_of_a_carrier": {"charge_before": 2, "captures": "hole", "zero_phonon_line_eV": 3.36, "relaxation_energy_eV": 0.85, "mean_phonon_energy_meV": 76, "huang_rhys_factor": 11.2, "classical_barrier_to_nonradiative_capture_eV": 1.85, "emission_peak_if_radiative_eV": 2.51, "emission_width_at_300_K_eV": 0.63}}, "ground_state": {"method": "r²SCAN", "program": "our DFT code", "energy_above_hull_meV_per_atom": 25, "magnetic_order": "none"}, "notes_on_the_results": {"notes": ["Charges from +3 to −3 were calculated, in a supercell of 72 atoms whose images lie 10.3 Å apart. There, at one mean-value k-point, away from Γ, VASP relaxed 31 defect structures with PBEsol, and then, with r²SCAN, the best at each charge that the defect held. A relaxation stops, often at its first step in the second functional, once it is predicted to gain under 4 meV more in the first or 8 meV in the second, and that gain is counted. One that runs out of steps may have up to 50 meV left. The size correction (after Kumagai and Oba) uses a static permittivity of 17.1 to 19.3 by axis. Of two sites it is on the one that is lowest at a charge of +3, by 0.22 eV in PBEsol. Its other charges were started only there, and on another site its levels may differ.", "Aligned by the mean electrostatic potential, HSE06's valence-band top lies 0.78 eV below r²SCAN's, and its conduction-band bottom 0.45 eV above r²SCAN's, whose gap is 3.73 eV with the supercell's settings. These values leave out spin–orbit coupling, which narrows the ground state's gap by 0.15 eV. Unless it is said below, a deep level stays put while those edges move, so its depth changes by that edge's shift.", "The formation energies and levels are from single points in our DFT code with r²SCAN, at the same k-point, on the structures that VASP relaxed: the perfect cell's and the defect's at charges of +3, +2, +1, 0, −1, −2 and −3. The elements' energies are our DFT code's too, as the chemical potentials are. The structures, the spins, the orbitals that decide which states count and the relaxation that follows a capture are VASP's. So are r²SCAN's own gap and band edges above, and the energy by which the perfect crystal traps a carrier, which therefore compares only roughly with the energies here.", "The level (0/−2) takes more than one electron at once, but there the charge −1 lies 0.05 eV higher, so near that a negative U isn't shown.", "At a charge of +3, it has 6 O at 1.83 to 2.12 Å, where Lu had 7 O at 2.18 to 2.55 Å (of which 1 O is now 2.97 Å away). At a charge of +2, with one unpaired electron and 70% of the atoms' spin on one W, it has 6 O at 1.91 to 2.10 Å, where Lu had 7 O at 2.18 to 2.55 Å (of which 1 O is now 2.89 Å away). At a charge of +1, with two unpaired electrons and 71% of the atoms' spin on one W, it has 7 O at 1.98 to 2.32 Å, where Lu had 7 O at 2.18 to 2.55 Å. At a charge of 0, with one unpaired electron and 74% of the atoms' spin on one W, it has 7 O at 2.02 to 2.21 Å, where Lu had 7 O at 2.18 to 2.55 Å, and lies 0.3 Å off the site. At a charge of −2, with one unpaired electron and 72% of the atoms' spin on one W, it has 5 O at 1.98 to 2.10 Å, where Lu had 7 O at 2.18 to 2.55 Å (of which 3 O are now 3.18 to 3.61 Å away), and lies 1.2 Å off the site.", "At a charge of +2 the defect can capture a hole from the valence-band top, which frees 3.36 eV. The atoms then move, by 2.0 amu^½ Å in mass-weighted distance, and give 0.85 eV to phonons, so the emission peaks at 2.51 eV. Of that relaxation, 0.46 eV is the correction for the cell's size, mostly for the ions' polarisation beyond it. The motion and its forces are only those within the cell. By the forces that set off that motion, the phonons' mean energy is 76 meV, and so the Huang–Rhys factor is 11. That makes the band 0.60 eV wide at half its height in the cold, and 0.63 eV at 300 K. The two states' parabolas cross 1.9 eV up, which is the classical barrier to capture without light. Any error in HSE06's gap passes into these energies. Stiff modes rule the phonons' mean energy, so the Huang–Rhys factor is a lower bound. This isn't the light of a transition within W's own d or f shells, which wasn't calculated. The hole is taken from its band's edge, though by this method it first traps itself in this crystal, by 0.93 eV, which would lower the zero-phonon line by as much. In our tests in GaN, this method's emission peaks were 0.15 to 0.9 eV too low.", "Where W has a partly filled d or f shell, its levels are less sure, since r²SCAN misplaces such a shell. The spin isn't settled, since with no unpaired electrons the charge of +1 lies only about 0.12 eV higher than with two.", "O₂ is taken as no richer than at 1000 K and 1 bar, and all else is at 0 K. With the Fermi level less than 2.95 eV above the valence-band top its energy is below zero, so it would form until it had pushed the Fermi level back.", "The level (−2/−3) lies inside r²SCAN's own conduction band, and would leave the gap if it moved with that edge to HSE06's. By this method, the last electron at a charge of −2 and −3 is bound hardly more deeply, if at all, than one that traps itself in the perfect crystal, which gains 0.68 eV with its self-interaction avoided. So it may belong or pass to the host, and those charges may not be stable. The charge +1 is stable by only 0.12 eV, which is within this method's error, so it may not be stable at all. Its structure at a charge of −3 isn't described here, and may differ by bonds that are broken or made. Each charge's spin was chosen at a k-point that splits degenerate levels, and in PBEsol unless another came close there, so a higher one may be the true one. Only the nearest neighbours are listed, so longer bonds may be left out. In such a compound of W, HSE06's gap may be too wide as well as too narrow, and the levels' depths err with it. The edges' error also passes into the formation energies of charged states, and of those with a shallow or localised carrier.", "The remaining notes are on the crystal's structure and ground state.", "The crystal lies 25 meV per atom above another structure of this formula, a measured one (COD 7712111) in space group P2/c.", "The ground state's band edges weren't searched for again with spin–orbit coupling, so its gap with that may be too wide."]}, "run_times": {"this_property": ["Our DFT code, r²SCAN single point (36 atoms, 24 k-points): 34 s on 4 vCPUs (AMD EPYC).", "Our DFT code, HSE06 single point with band energies (36 atoms, 18 k-points, bands at 3 k-points): 5.7 min on 16 vCPUs (AMD EPYC).", "Our DFT code, r²SCAN single point with band energies (36 atoms, 54 k-points, bands at 4 k-points): 16 s on 16 vCPUs (AMD EPYC).", "Our DFT code, r²SCAN DFPT Γ-point phonons, permittivity and Born charges with their ground state (36 atoms, 24 k-points, further k-points of its own for the field's response): 3.0 min on 16 vCPUs (AMD EPYC).", "pydefect, finite-size charge corrections, 37 runs: 2 to 3 s each on 4 vCPUs (AMD EPYC), summing to 89 s.", "Our DFT code, r²SCAN single point, 8 runs (72 atoms, 1 k-point): from 16 s to 2.4 min (spin-polarised) on 4 vCPUs (Intel Xeon), summing to 13 min.", "Its runs, timed or not, include those on the perfect crystal, and any on an element, but not those behind its hull of competing phases."]}}